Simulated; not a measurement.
{"formula": "Ta4V2C3S3", "space_group": "C2/c", "property": "plasma frequency and Fermi velocity", "method": {"name": "r²SCAN", "program": "The DFT code and BoltzTraP2 26.3.1", "known_error": "In our tests on 28 metals, its plasma frequencies missed the measured ones by 13% in the median and were mostly too high, most of all in the magnets Fe and FeSn, at 1.7 and 2.6 times the measured."}, "notes": ["BoltzTraP2 interpolated the bands from 481 irreducible k-points. The sums over the Fermi surface are at 300 K, without spin–orbit coupling. The plasma frequency is Drude's, unscreened. All electrons are taken to have one mean free path λ, which isn't calculated. Correlations that make electrons heavier are left out.", "These are the figures of the magnetic order that is given, and can change much with that order.", "The remaining notes are on the crystal's structure and ground state.", "r²SCAN can give a metal moments that are too large, or that the real one lacks, and can choose the wrong order."], "values": {"plasma_frequency_eV": 2.48, "rms_fermi_velocity_1e5_m_per_s": 2.82, "resistivity_times_mean_free_path_1e-16_ohm_m2": 24.7, "lowest_plasma_frequency_eV": 1.52, "highest_plasma_frequency_eV": 2.85, "resistivity_times_mean_free_path_along_best_axis_1e-16_ohm_m2": 18.8, "resistivity_times_mean_free_path_along_worst_axis_1e-16_ohm_m2": 60.3}, "structure": {"cell": {"a": 9.786, "b": 5.656, "c": 11.772, "beta": 106.09}, "sites": [["Ta", "8f", 0.1147, 0.0881, 0.0957], ["Ta", "8f", 0.221, 0.0825, 0.4043], ["V", "8f", 0.0512, 0.4193, 0.9095], ["C", "4c", 0.25, 0.25, 0], ["C", "8f", 0.0822, 0.2523, 0.5], ["S", "4e", 0, 0.9046, 0.25], ["S", "8f", 0.16, 0.4233, 0.25]], "relaxed_in": "r²SCAN", "starting_structure": "a calculated one from the Open Quantum Materials Database"}, "ground_state": {"method": "r²SCAN", "program": "dft", "energy_above_hull_meV_per_atom": 147, "magnetic_order": "antiferromagnetic"}, "notes_on_the_results": {"notes": ["The plasma frequency is 2.85 eV along b, 2.84 along a and 1.52 normal to the ab plane, with a root mean square of 2.48. On their own k-mesh, these sums have 0.39 states per eV and atom at the Fermi level.", "The resistivity times λ is 18.8 × 10⁻¹⁶ Ω m² along b, 19.4 along a and 60.3 normal to the ab plane, with a harmonic mean of 24.7."]}, "run_times": {"this_property": ["r²SCAN single point with band energies, 5 runs (24 atoms, 288 k-points, spin-polarised): from 1.7 min (bands at 78 k-points) to 4.4 min (bands at 481 k-points) on 16 vCPUs, summing to 18 min.", "BoltzTraP2, band interpolation and Boltzmann transport, 3 runs (24 atoms, 24 bands): from 4 s (78 irreducible k-points) to 7 s (481 irreducible k-points) on 4 vCPUs (Intel Xeon), summing to 15 s.", "Together these used 4.7 vCPU-hours."]}}